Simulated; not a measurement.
{"formula": "SnSe2", "space_group": "P-3m1", "property": "phonon-limited carrier mobility", "of": {"carriers": "holes"}, "method": {"name": "Iterated Boltzmann equation with all phonons and electron–phonon matrix elements in PBEsol at the structure given, dipoles and quadrupoles included, on bands that our own script fitted to HSE06's, with spin–orbit coupling in the bands but not in the permittivities", "program": "ABINIT 10.8.3, and our DFT code for HSE06's bands", "known_error": "It leaves out defects, dopants and two-phonon scattering, and in our tests on ten mobilities it gave 0.7 to 3.2 times the measured value, and typically 1.7 times. None of those ten was across layers, where GaSe's electrons got 5 to 6.5 times their measured mobility."}, "notes": ["The conductivity mass is the harmonic mean over three axes.", "Values without an axis are means over directions.", "The phonon that bends the layers is hard to interpolate, and our own script may have corrected it, which moved that phonon by 15 to 27% in two tests."], "caution": "Some of these results are doubtful; see the notes after them.", "structure": {"cell": {"a": 3.825, "c": 6.233}, "sites": [["Sn", "1a", 0, 0, 0], ["Se", "2d", "1/3", "2/3", 0.2529]], "relaxed_in": "r²SCAN+rVV10", "starting_structure": "a measured one from the Crystallography Open Database"}, "values": {"drift_mobility_300K_cm2_per_V_s": 23, "drift_mobility_by_axis_300K_cm2_per_V_s": {"a": 19, "c": 31}, "weighted_mobility_300K_cm2_per_V_s": 110, "diffusion_coefficient_300K_cm2_per_s": 0.59, "momentum_relaxation_time_300K_fs": 11, "acoustic_branches_share_of_resistance_to_nearest_5_percent": null, "conductivity_mass_300K_in_electron_masses": 0.85, "conductivity_mass_by_axis_300K_in_electron_masses": {"a": 0.96, "c": 0.7}, "density_of_states_mass_of_all_valleys_300K_in_electron_masses": 2.9, "effective_density_of_states_300K_1e19_per_cm3": 12, "modelled_seebeck_coefficient_at_1e18_per_cm3_300K_microvolt_per_K": 590, "modelled_highest_power_factor_300K_microwatt_per_cm_K2": 14, "electronic_permittivity": 9.8, "static_permittivity": 17.8, "highest_phonon_energy_meV": 31}, "ground_state": {"method": "r²SCAN+rVV10", "program": "our DFT code", "energy_above_hull_meV_per_atom": 0, "magnetic_order": "none"}, "notes_on_the_results": {"notes": ["Along at least one direction, the mobility isn't converged.", "The holes lie in six valleys near k = (0.16, 0, 0.05) in the cell's reciprocal vectors. The band's next maximum is 0.06 eV further from the gap, in one valley at A. HSE06 can misplace one valley against another by 0.1 eV, which could change the mobility severalfold. The valleys' places and number are PBEsol's.", "The acoustic phonons (the three lowest branches) cause about 15% of the resistance, as found by a run with them alone.", "The permittivities are PBEsol's, with its gap widened by 0.74 eV, as much as HSE06 widens it between PBEsol's edges. 1/ε∞ − 1/ε₀, together with the polar phonons' energy, sets how strongly those of long wavelength scatter. At shorter wavelengths the scattering keeps more of PBEsol's own screening.", "The Seebeck coefficient and the power factor are from a model with these carriers alone, in which the conductivity is a power of the energy, fitted to the Boltzmann equation's solution. The power factor is the highest within the doping that the model covers, at about 2 × 10²⁰ per cm³. The model leaves out scattering by dopants, screening by their carriers, and phonon drag. In our tests on 19 samples of seven crystals, within the doping that it covers, it gave 0.3 to 1.4 times the measured Seebeck coefficients, and typically 0.8 times. It gave 1.2 to 6 times four measured power factors. With a third as many wavevectors the power factor is 22% lower.", "With PBEsol's own bands (conductivity mass 0.87 mₑ) and electronic permittivity (11.8), the mobility would be about the same. With a third as many wavevectors for the carriers, the mobility changes by under 2%. That is for the mean. The coarser mesh gives 14 in the basal plane and 43 along c, so the mobility isn't converged in any direction. That coarser mesh, or one like it, gave the acoustic phonons' share and the values on PBEsol's own bands, which may be far off, so the share isn't among the values.", "The remaining notes are on the crystal's structure and ground state.", "At its size, the gap in r²SCAN+rVV10 is typically 20 to 40% too narrow, by our tests, and can be under half the real one."]}, "run_times": {"this_property": ["ABINIT, PBEsol search for band valleys with its ground state (3 atoms, bands with spin–orbit coupling): 3.4 min on 32 vCPUs (AMD EPYC).", "ABINIT, PBEsol DFPT electron–phonon coupling with its ground state and iterative Boltzmann mobilities (3 atoms, 48-point q-mesh, k-meshes up to 30×30×22 near the band edge, bands with spin–orbit coupling): 18 min on 60 vCPUs (Intel Xeon)."]}}